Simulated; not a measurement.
{"material": "amorphous SiO₂/largely crystalline HfO₂ with an oxide layer of 50% Gd and 50% Sc, at 3.6×10¹⁴ cations/cm²", "family": "thinner and thicker dipole layers between amorphous silica and largely crystalline hafnia", "design": {"dopant": "Gd", "codopant": "Sc", "share": 50, "cations": 4}, "added_cations_1e14_per_cm2": {"Gd": 1.81, "Sc": 1.81}, "method": "Learned potentials made this structure. NEP89 quenched the two films, and PET-MAD relaxed them, and then, with every mass set to 25 u, melted the middle of the stack at 5000 K, held it at 3200 K for 4.5 ps, cooled it to 1400 K in 9 ps and then to 100 K, and relaxed it. r²SCAN in VASP at 420 eV (PAW, Γ point, dipole correction) then relaxed it for up to 12 steps, towards 0.12 eV/Å. Atoms tagged 0 stayed where the potentials put them, and those tagged 2 moved as one body. A threshold shift is the vacuum step of a blank, which is the same stack with a layer of HfO₂, less this stack's. The learned potential is poor for open 4f shells, so it melted Y in place of Gd, and only the DFT relaxation tells the two apart. There Gd is trivalent, with its 4f electrons held in the core, so their levels are left out of the gap. Our DFT code has no PAW file of Eu, Gd or Yb with 4f in the core, so VASP calculated these cells. The undoped ones are our DFT code's. The blank's layer has as many cations as this one. What HSE06 adds to the blank is taken from a blank with eight. No cell was tested for whether bonds still join the silica to the hafnia.", "check_against_measurements": "At this dose the method failed its check. With La, Al and Y, mean shifts from the blank were 0.165 V off, where predicting no shift gives 0.166, though the three came out in the measured order. From the stack with no layer, which wasn't the check's zero, they were 0.05 V off. The measured values were interpolated or scaled from other doses, and the other elements and quantities are unchecked at this one. Measured with Gd alone, in other stacks: about −0.35 V from a cap of unknown dose, though +0.11 V without the gate's silicon overlayer (Caraveo-Frescas et al., Applied Physics Letters, 2012). Measured with Sc alone, in other stacks: −0.05 V for a whole film of its oxide, with fixed charge taken out (Adachi et al., ECS Transactions 11(4), 157, 2007).", "limits": "There is no silicon channel, gate metal or fixed charge, and the layer was put at the interface by hand. The potentials have no explicit long-range electrostatics. PET-MAD's energies favour large dipoles more than r²SCAN's do, so it probably exaggerates differences between layers. The slab's free faces can set its gap. The melt's height is fixed by an assumed volume for each oxide, which the added thickness mostly repeats.", "note": "This is one small glass. Its step scatters from glass to glass by 0.6 to 1.2 V, depending on the layer, so only the mean of many is a prediction. A state's shares are of its weight inside VASP's PAW spheres, and another division would give other shares.", "zero_of_the_shifts": "The blank only adds HfO₂ to HfO₂, which should shift nothing, yet its vacuum step lies 0.21 ± 0.05 V from that of the stack with no layer, for an unknown cause. So the zero of these shifts is unsure by about that much, and those from the blank were mostly more negative than the measured ones. This layer's mean shift is negative from the blank and positive from the stack with no layer, so the calculation doesn't show which way it moves a threshold.", "threshold_shift_of_all_cells_V": {"mean": -0.132, "standard_error": 0.083, "cells": 128, "mean_from_the_stack_with_no_layer": 0.081}, "r2SCAN": {"vacuum_step_hafnia_less_silica_eV": -1.306, "slab_gap_eV": 3.907, "highest_filled_state_shares": {"Si": 0.0, "O": 0.94, "Hf": 0.05, "Gd": 0.0, "Sc": 0.0}, "lowest_empty_state_shares": {"Si": 0.02, "O": 0.14, "Hf": 0.3, "Gd": 0.02, "Sc": 0.52}, "threshold_shift_V": 0.144, "largest_force_left_eV_per_angstrom": 0.208, "dopants": {"Gd": {"effective_coordination_number": 6.1, "oxygen_bond_angstrom": 2.328, "share_of_its_oxygens_on_Si": 0.21, "share_of_its_oxygens_on_Hf": 0.93}, "Sc": {"effective_coordination_number": 4.32, "oxygen_bond_angstrom": 2.019, "share_of_its_oxygens_on_Si": 0.78, "share_of_its_oxygens_on_Hf": 0.33}}, "Si_O_Si_bridges": 41, "oxygens_on_one_Si": 14, "O_O_bonds": 0}, "structure_from_the_learned_potentials": {"cell_angstrom": [10.5, 10.5, 28.0], "elements": "Si Si O O Si O O Si O Si Si Si O O O O Si Si O O O O Si O O O O O Si O Si O O O O O Si O Si O Si O O O O O O O O O Si O Si Si Si Si O Si O O O O O Si Si O O O O O O Si O Hf O Hf O O O O O O O O O Hf O Hf Hf O O O O O O Hf Hf O Hf Hf O O O O O O Hf Hf O Hf Hf Hf O O Hf O Hf O O Hf O Hf O O Hf Hf O Hf O O O O O O Hf O O O O Hf O Hf O O Gd O Sc O Gd Sc O O O O", "tags": "0110000100011010001011010101101001010110101110000001011100011110110101012221211111212112122112121111211222211121222122222222121122211122112211111111111111", "positions_angstrom": [[4.136, 7.156, 6.479], [6.549, 10.171, 13.835], [7.784, 2.498, 11.207], [8.192, 3.64, 8.798], [0.783, 10.255, 6.131], [3.46, 0.611, 9.164], [5.888, 6.121, 8.698], [4.333, 6.013, 11.775], [10.328, 5.417, 8.076], [1.398, 2.364, 6.625], [1.23, 7.497, 6.05], [8.994, 8.206, 13.587], [0.156, 6.278, 12.039], [1.045, 3.868, 6.201], [2.828, 2.808, 10.335], [9.166, 0.664, 8.996], [3.33, 0.616, 7.556], [4.938, 7.411, 9.095], [4.972, 5.972, 13.251], [4.761, 0.127, 7.017], [6.948, 5.988, 17.575], [8.376, 4.513, 14.488], [5.347, 4.935, 7.676], [5.338, 2.227, 10.521], [4.253, 4.158, 8.585], [4.16, 0.917, 15.521], [7.31, 9.97, 7.232], [1.492, 6.636, 9.904], [9.245, 6.474, 11.253], [4.71, 5.647, 6.36], [8.628, 3.551, 10.346], [0.608, 2.029, 8.006], [0.932, 1.259, 5.496], [1.034, 0.762, 10.334], [3.703, 7.352, 8.038], [4.735, 4.637, 11.059], [5.804, 9.42, 7.301], [2.986, 0.538, 11.868], [9.559, 5.375, 15.086], [8.168, 1.87, 6.851], [10.452, 1.582, 9.412], [9.794, 10.191, 6.728], [5.122, 9.43, 14.033], [6.608, 0.44, 12.377], [2.738, 5.949, 12.128], [0.265, 6.257, 5.607], [1.03, 7.616, 7.68], [5.348, 8.243, 6.233], [2.071, 10.156, 7.15], [5.714, 8.797, 8.804], [7.937, 3.423, 7.224], [10.111, 2.885, 10.3], [8.584, 0.428, 7.475], [2.68, 1.182, 10.467], [4.305, 3.448, 10.085], [1.573, 6.884, 11.515], [6.418, 3.913, 7.047], [10.377, 4.962, 6.514], [2.784, 7.264, 5.623], [4.59, 7.224, 10.685], [1.955, 9.398, 16.726], [8.584, 5.024, 11.001], [9.563, 5.535, 16.802], [0.256, 6.779, 8.845], [6.359, 1.984, 11.811], [8.42, 7.425, 12.249], [2.973, 2.084, 6.927], [9.493, 7.207, 9.783], [0.846, 8.879, 5.28], [3.737, 7.374, 15.313], [8.918, 4.305, 6.269], [2.88, 1.845, 15.146], [3.508, 0.494, 22.656], [10.128, 7.492, 21.192], [5.994, 2.242, 20.892], [8.57, 5.611, 18.616], [5.991, 5.741, 20.899], [7.386, 3.944, 18.994], [10.006, 2.204, 17.034], [9.953, 4.047, 18.913], [4.575, 4.088, 19.135], [10.162, 9.277, 13.356], [0.742, 9.24, 20.9], [1.711, 5.745, 17.061], [0.74, 5.742, 20.905], [4.043, 5.231, 14.846], [0.444, 4.531, 15.079], [2.215, 2.243, 22.284], [5.944, 0.603, 17.003], [8.756, 3.991, 22.661], [8.717, 2.247, 20.696], [6.788, 0.741, 15.089], [4.61, 0.412, 19.049], [3.47, 2.249, 20.7], [7.355, 0.693, 18.546], [10.127, 3.992, 21.189], [3.335, 2.21, 18.637], [4.522, 9.453, 16.917], [0.703, 3.971, 17.053], [8.543, 2.326, 18.494], [5.992, 9.241, 20.897], [2.02, 2.108, 16.592], [9.882, 0.547, 19.037], [3.468, 9.24, 20.703], [3.506, 3.991, 22.658], [8.714, 5.741, 20.704], [2.214, 5.74, 22.289], [3.256, 9.26, 18.587], [5.737, 4.391, 15.44], [8.512, 9.432, 18.525], [2.213, 9.24, 22.287], [0.646, 0.516, 17.337], [8.756, 0.494, 22.651], [8.755, 7.492, 22.662], [7.462, 9.24, 22.285], [9.484, 7.499, 18.875], [10.13, 0.492, 21.184], [6.315, 3.99, 22.71], [3.465, 5.741, 20.702], [7.464, 2.243, 22.281], [3.505, 7.491, 22.657], [4.88, 0.492, 21.186], [6.317, 0.494, 22.71], [1.065, 3.99, 22.716], [3.078, 5.771, 18.589], [7.462, 5.74, 22.287], [9.53, 7.01, 14.69], [5.905, 4.119, 17.538], [1.067, 0.493, 22.71], [1.065, 7.494, 22.72], [6.314, 7.492, 22.713], [2.006, 7.617, 18.769], [4.853, 2.334, 17.381], [9.837, 9.495, 17.02], [4.877, 3.991, 21.185], [8.716, 9.238, 20.702], [2.113, 3.837, 18.597], [4.563, 7.514, 18.92], [0.742, 2.244, 20.897], [4.877, 7.49, 21.186], [7.276, 2.639, 16.822], [3.492, 9.44, 15.13], [7.005, 9.066, 17.326], [3.164, 3.366, 14.645], [5.557, 7.482, 16.867], [1.844, 8.404, 11.954], [7.061, 3.067, 14.722], [6.006, 2.836, 13.107], [0.564, 7.588, 17.093], [1.272, 10.162, 12.51], [2.065, 0.535, 18.759], [4.318, 5.497, 17.01], [2.043, 0.564, 14.397], [7.661, 8.991, 14.095]]}, "structure_after_r2SCAN": {"cell_angstrom": [10.5, 10.5, 28.0], "elements": "Si Si O O Si O O Si O Si Si Si O O O O Si Si O O O O Si O O O O O Si O Si O O O O O Si O Si O Si O O O O O O O O O Si O Si Si Si Si O Si O O O O O Si Si O O O O O O Si O Hf O Hf O O O O O O O O O Hf O Hf Hf O O O O O O Hf Hf O Hf Hf O O O O O O Hf Hf O Hf Hf Hf O O Hf O Hf O O Hf O Hf O O Hf Hf O Hf O O O O O O Hf O O O O Hf O Hf O O Gd O Sc O Gd Sc O O O O", "tags": "0110000100011010001011010101101001010110101110000001011100011110110101012221211111212112122112121111211222211121222122222222121122211122112211111111111111", "positions_angstrom": [[4.136, 7.156, 6.479], [6.196, 10.494, 13.746], [7.729, 2.591, 11.233], [8.192, 3.64, 8.798], [0.783, 10.255, 6.131], [3.46, 0.611, 9.164], [5.888, 6.121, 8.698], [4.136, 6.231, 11.758], [10.328, 5.417, 8.076], [1.398, 2.364, 6.625], [1.23, 7.497, 6.05], [8.584, 8.59, 13.226], [-0.096, 6.496, 12.039], [1.045, 3.868, 6.201], [2.771, 2.796, 10.358], [9.166, 0.664, 8.996], [3.33, 0.616, 7.556], [4.938, 7.411, 9.095], [4.781, 6.414, 13.202], [4.761, 0.127, 7.017], [6.378, 6.608, 17.02], [7.782, 5.229, 14.066], [5.347, 4.935, 7.676], [5.325, 2.413, 10.323], [4.253, 4.158, 8.585], [3.626, 1.508, 14.994], [7.31, 9.97, 7.232], [1.414, 6.677, 9.989], [9.052, 6.624, 11.137], [4.71, 5.647, 6.36], [8.596, 3.612, 10.35], [0.608, 2.029, 8.006], [0.932, 1.259, 5.496], [1.017, 0.797, 10.276], [3.703, 7.352, 8.038], [4.37, 4.799, 11.082], [5.804, 9.42, 7.301], [2.893, 0.516, 11.894], [9.061, 5.896, 14.698], [8.168, 1.87, 6.851], [10.416, 1.63, 9.392], [9.794, 10.191, 6.728], [4.83, 9.692, 14.1], [6.281, 0.613, 12.233], [2.541, 6.234, 12.292], [0.265, 6.257, 5.607], [1.03, 7.616, 7.68], [5.348, 8.243, 6.233], [2.071, 10.156, 7.15], [5.714, 8.797, 8.804], [7.937, 3.423, 7.224], [10.07, 2.903, 10.325], [8.584, 0.428, 7.475], [2.69, 1.168, 10.472], [4.184, 3.558, 10.09], [1.343, 7.091, 11.572], [6.418, 3.913, 7.047], [10.377, 4.962, 6.514], [2.784, 7.264, 5.623], [4.454, 7.351, 10.634], [1.384, 10.048, 16.233], [8.51, 5.116, 10.924], [9.022, 6.083, 16.389], [0.256, 6.779, 8.845], [6.222, 2.148, 11.669], [8.105, 7.644, 11.96], [2.973, 2.084, 6.927], [9.438, 7.28, 9.669], [0.846, 8.879, 5.28], [2.938, 8.001, 14.814], [8.918, 4.305, 6.269], [2.305, 2.42, 14.714], [2.86, 1.166, 22.162], [9.479, 8.163, 20.698], [5.346, 2.914, 20.398], [7.946, 6.26, 18.139], [5.343, 6.413, 20.405], [6.789, 4.613, 18.552], [9.458, 2.835, 16.618], [9.346, 4.701, 18.48], [3.963, 4.778, 18.647], [9.647, 9.721, 12.856], [0.094, 9.912, 20.406], [1.191, 6.323, 16.548], [0.092, 6.414, 20.411], [3.361, 5.78, 14.503], [-0.127, 4.966, 14.687], [1.566, 2.914, 21.79], [5.316, 1.164, 16.665], [8.108, 4.662, 22.167], [8.069, 2.919, 20.202], [6.389, 1.164, 14.881], [4.002, 1.037, 18.577], [2.822, 2.921, 20.206], [6.776, 1.337, 18.096], [9.479, 4.664, 20.695], [2.72, 2.826, 18.155], [3.899, 10.056, 16.5], [0.131, 4.574, 16.688], [7.954, 2.976, 18.044], [5.344, 9.913, 20.403], [1.5, 2.691, 16.191], [9.281, 1.192, 18.57], [2.82, 9.912, 20.209], [2.857, 4.663, 22.164], [8.066, 6.413, 20.21], [1.565, 6.412, 21.795], [2.65, 9.852, 18.12], [5.02, 4.771, 15.066], [7.937, 10.074, 18.061], [1.565, 9.912, 21.793], [0.065, 1.142, 16.884], [8.108, 1.166, 22.157], [8.107, 8.164, 22.168], [6.814, 9.912, 21.791], [8.869, 8.145, 18.391], [9.482, 1.164, 20.69], [5.667, 4.662, 22.216], [2.817, 6.413, 20.208], [6.816, 2.914, 21.787], [2.857, 8.163, 22.163], [4.232, 1.164, 20.692], [5.669, 1.166, 22.216], [0.417, 4.662, 22.222], [2.523, 6.45, 18.099], [6.814, 6.412, 21.793], [9.238, 7.536, 14.362], [5.31, 4.761, 17.105], [0.419, 1.165, 22.216], [0.416, 8.166, 22.226], [5.666, 8.164, 22.219], [1.391, 8.239, 18.257], [4.294, 2.933, 16.98], [9.25, 10.147, 16.551], [4.228, 4.663, 20.691], [8.068, 9.91, 20.208], [1.536, 4.471, 18.161], [3.932, 8.144, 18.446], [0.094, 2.915, 20.403], [4.229, 8.161, 20.692], [6.749, 3.323, 16.425], [2.92, 10.028, 14.691], [6.374, 9.671, 16.979], [2.54, 3.935, 14.201], [5.07, 8.143, 16.106], [1.518, 8.632, 11.937], [6.549, 3.7, 14.414], [5.681, 3.088, 12.811], [-0.012, 8.199, 16.53], [0.873, 10.464, 12.253], [1.463, 1.147, 18.308], [3.777, 6.191, 16.518], [1.397, 1.171, 14.006], [7.286, 9.277, 13.902]]}, "run_times": ["melt and quench of 2 cells with the learned potential PET-MAD, 64 runs (154 atoms): 2,725 to 5,747 s each on 4 vCPUs (AMD EPYC, Intel Xeon).", "r²SCAN relaxation in VASP, 128 runs (154 atoms): 889 to 4,118 s each on 16 vCPUs (AMD EPYC, Intel Xeon).", "HSE06 single point in VASP, 4 runs (154 atoms): 1,072 to 1,148 s each on 16 vCPUs (AMD EPYC, Intel Xeon)."]}